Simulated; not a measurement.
{"formula": "Tl2AgAl3F12", "space_group": "R-3m", "property": "refractive index and optical absorption", "method": {"name": "r²SCAN by independent particles, moved to HSE06's gap, without excitons, local fields, phonons or spin–orbit coupling", "program": "dft", "known_error": "In our tests on 54 crystals with direct gaps over 1.2 eV, it missed the refractive index measured below the gap by 3% on average, while Abbe numbers were about a quarter too high, and absorption near the edge was often only half the measured."}, "notes": ["If p, d or f levels of Tl form a band edge, spin–orbit coupling mixes them, which can brighten a weak or forbidden transition, though not one that parity forbids, and can shrink the spread between polarisations.", "The onsets share the error of HSE06's gap. In our tests on ten halides of Tl or Pb, HSE06 without spin–orbit coupling missed the measured gap by 0.3 eV on average, either way.", "In our tests on five halides of Tl or Pb, HSE06's gap with the coupling was 0.4 to 1.0 eV narrower than the measured one.", "Coordinates of k are in the reciprocal axes of the conventional cell.", "The remaining notes are on the crystal's structure and ground state.", "r²SCAN puts Cu's and Ag's filled d levels too high, so such a compound's gap is typically 1 to 2 eV too narrow, and can close.", "With spin–orbit coupling a gap in r²SCAN is usually too narrow, so it needn't be nearer the real one than the gap without."], "caution": "Some of these results are doubtful; see the notes after them.", "values": {"refractive_index_at_long_wavelengths": 1.56, "electronic_permittivity": 2.44, "refractive_index_at_589_nm": 1.58, "refractive_index_at_589_nm_by_polarisation": {"across c": 1.58, "along c": 1.57}, "birefringence_at_long_wavelengths": 0.003, "birefringence_at_589_nm": 0.004, "abbe_number": 57, "onset_of_direct_absorption_at_1_per_μm_eV": 6.33, "onset_above_band_gap_eV": 0.69, "onset_of_direct_absorption_at_10_per_μm_eV": 7.34, "direct_absorption_at_589_nm_per_μm": 0, "efficiency_of_an_ideal_solar_cell_0.5_μm_thick_by_direct_absorption_percent": 0.0}, "structure": {"cell": {"a": 7.014, "c": 17.598}, "sites": [["Tl", "6c", 0, 0, 0.3723], ["Ag", "3a", 0, 0, 0], ["Al", "9d", 0.5, 0, 0.5], ["F", "18h", 0.1239, 0.8761, 0.1594], ["F", "18h", 0.1537, 0.8463, 0.7331]], "relaxed_in": "r²SCAN", "starting_structure": "a calculated one from the Alexandria database"}, "ground_state": {"method": "r²SCAN", "program": "dft", "energy_above_hull_meV_per_atom": 0, "magnetic_order": "none"}, "notes_on_the_results": {"notes": ["Every transition is moved up by 1.48 eV, which makes the least direct gap 5.66 eV, as in HSE06. That is also its band gap, to within 0.02 eV.", "The transition across r²SCAN's least direct gap, at the zone-boundary point k = (0.5, 0, 0.5), is forbidden or nearly so: its Kane energy 2|p|²/m is under 0.01 eV. The first transition at that point whose mean Kane energy is 1 eV or more lies 1.72 eV higher.", "Direct absorption that is under 1 per μm, but can still matter in a thick piece, begins at the least direct gap of 5.66 eV.", "Some polarisation reaches 1 per μm at 6.30 eV, and at 6.85 eV all of them do, a spread of 0.55 eV. By axis, it is first reached at 6.30 eV across c and 6.85 eV along c. In between, the strongest absorption falls back to 1.6 per μm, at 6.79 eV.", "Up to 13 eV, the mean ε₂, smoothed by 0.1 eV, has 6 peaks, of which the lowest in energy and the most prominent are 1.9 at 7.5 eV, 3.7 at 8.6 eV, 3.4 at 9.9 eV and 2.9 at 10.6 eV.", "Spin–orbit coupling, which is left out, narrows the least direct gap by 0.28 eV, and may move the onsets by as much."]}, "run_times": {"this_property": ["HSE06 single point with band energies (18 atoms, 3×3×3 k-mesh, bands at 4 k-points): 22 s on 16 vCPUs (Intel Xeon).", "r²SCAN single point with independent-particle optics (18 atoms, 4×4×4 k-mesh, 123 bands, k·p interpolation between the k-points): 28 s on 4 vCPUs (AMD EPYC).", "r²SCAN single point with independent-particle optics (18 atoms, 4×4×4 k-mesh, 1 k-point for the optics, 32 empty bands): 11 s on 4 vCPUs (AMD EPYC).", "Together these used 8.5 vCPU-minutes."]}}